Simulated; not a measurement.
{"formula": "C14H12ClNO3S", "space_group": "P-1", "property": "effective masses", "method": {"name": "r²SCAN+rVV10 without spin–orbit coupling or phonons, as the bare bands' conductivity masses, averaged over each edge's carriers at 300 K", "program": "The DFT code and BoltzTraP2 26.3.1"}, "notes": ["A carrier's mass is the harmonic mean over directions.", "The distance to the next band is the least at one k-point, among the states within 0.1 eV of the edge.", "A density-of-states mass gives the effective density of states at 300 K, and can lie under the conductivity mass where a band isn't parabolic.", "Values are capped at 50 mₑ. A heavier mass is only rough, and the interpolation's noise can make it far too light.", "Coordinates of k are in the reciprocal axes of the conventional cell.", "The remaining notes are on the crystal's structure and ground state.", "In a crystal of molecules, the gap in r²SCAN+rVV10 was typically 35 to 45% narrower than by G₀W₀ in our tests."], "caution": "Some of these results are doubtful; see the notes after them.", "structure": {"cell": {"a": 6.366, "b": 10.245, "c": 10.66, "alpha": 80.34, "beta": 72.52, "gamma": 83.87}, "sites": [["C", "2i", 0.0075, 0.1699, 0.0239], ["C", "2i", -0.0167, 0.5103, 0.7368], ["C", "2i", 0, 0.3898, 0.8344], ["C", "2i", 0.1548, 0.7054, 0.1389], ["C", "2i", 0.1508, 0.8159, 0.0443], ["C", "2i", 0.1579, 0.2664, 0.9989], ["C", "2i", 0.1575, 0.3783, 0.9041], ["C", "2i", 0.1724, 0.8963, 0.599], ["C", "2i", 0.2432, 0.9916, 0.6532], ["C", "2i", 0.2954, 0.7764, 0.5836], ["C", "2i", 0.3142, 0.4842, 0.8847], ["C", "2i", 0.4333, 0.9621, 0.6937], ["C", "2i", 0.4454, 0.1585, 0.3198], ["C", "2i", 0.4867, 0.7482, 0.6231], ["H", "2i", -0.0122, 0.9163, 0.9024], ["H", "2i", 0.0232, 0.9143, 0.5685], ["H", "2i", 0.1518, 0.0866, 0.6645], ["H", "2i", 0.2767, 0.6919, 0.1931], ["H", "2i", 0.2706, 0.8902, 0.0232], ["H", "2i", 0.2766, 0.2572, 0.0551], ["H", "2i", 0.2356, 0.5836, 0.8715], ["H", "2i", 0.2982, 0.4578, 0.6191], ["H", "2i", 0.2993, 0.1808, 0.2865], ["H", "2i", 0.3732, 0.4751, 0.9718], ["H", "2i", 0.4167, 0.3449, 0.3889], ["H", "2i", 0.458, 0.4767, 0.7987], ["O", "2i", 0.0167, 0.7056, 0.4752], ["O", "2i", 0.1765, 0.4112, 0.2483], ["O", "2i", 0.4036, 0.6117, 0.4097], ["N", "2i", 0.1664, 0.5252, 0.6263], ["S", "2i", 0.214, 0.6571, 0.5098], ["Cl", "2i", 0.523, 0.0777, 0.7643]], "relaxed_in": "r²SCAN+rVV10", "starting_structure": "a measured one from the Crystallography Open Database"}, "values": {"electron_mass_mₑ": 7.7, "electron_masses_by_direction_mₑ": {"at 16° from [110]": 3.5, "at 10° from [1−10]": 10, "at 2° from the normal to the ab plane": "over 50"}, "electron_density_of_states_mass_mₑ": 6.1, "effective_density_of_conduction_states_at_300_K_per_cm3": 3.7e+20, "conduction_bottom_at": "zone-boundary point k = (0.5, 0, 0)", "distance_to_the_next_conduction_band_eV": 0.03, "hole_mass_mₑ": 13, "hole_masses_by_direction_mₑ": {"at 4° from b": 4.9, "at 10° from a": "over 50", "normal to the ab plane": "over 50"}, "hole_density_of_states_mass_mₑ": 11, "effective_density_of_valence_states_at_300_K_per_cm3": 8.7e+20, "valence_top_at": "Γ", "distance_to_the_next_valence_band_eV": 0.01}, "ground_state": {"method": "r²SCAN+rVV10", "program": "dft", "energy_above_hull_meV_per_atom": 258, "magnetic_order": "none"}, "notes_on_the_results": {"notes": ["Electrons, whose edge lies at the zone-boundary point k = (0.5, 0, 0): 3.49 mₑ at 16° from [110], 10.5 at 10° from [1−10] and 95 at 2° from the normal to the ab plane, with a harmonic mean of 7.66. Their density-of-states mass, with all bands and valleys, is 6.05 mₑ. At the edge's own wavevector, the next band lies 0.15 eV higher. Among the states within 0.1 eV of the edge, that vertical distance falls to about 0.03 eV.", "Holes, whose edge lies at Γ: 4.86 mₑ at 4° from b, 58 at 10° from a and 230 normal to the ab plane, with a harmonic mean of 13.2. Their density-of-states mass, with all bands and valleys, is 10.6 mₑ. At the edge's own wavevector, the next band lies 0.15 eV lower. Among the states within 0.1 eV of the edge, that vertical distance falls to about 0.01 eV.", "HSE06 puts the valence top at zone-boundary point k = (0.5, 0, 0), so the holes' masses may differ from these.", "The remaining notes are on the crystal's structure and ground state.", "Its volume ends 7% smaller than in the measured structure from which it began. The calculation leaves out thermal and zero-point expansion."], "on_the_method": {"known_error": "We have no test on crystals of molecules or on bands as narrow as its electrons' and holes', whose masses depend strongly on the functional, and whose real carriers often hop as small polarons."}}, "run_times": {"this_property": ["r²SCAN+rVV10 single point with band energies, 4 runs (64 atoms, 16 k-points): from 13 s (bands at 43 k-points) to 1.8 min (bands at 320 k-points) on 16 vCPUs, summing to 4.1 min.", "BoltzTraP2, band interpolation and Boltzmann transport (64 atoms, 8 bands, 300 irreducible k-points): 3 s on 4 vCPUs (AMD EPYC).", "Together these used 66 vCPU-minutes."]}}